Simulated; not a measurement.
{"material": "amorphous SiO₂/largely crystalline HfO₂ with an oxide layer of 75% Be and 25% Li", "family": "dipole layers between amorphous silica and largely crystalline hafnia", "design": {"dopant": "Li", "codopant": "Be", "share": 75}, "added_cations_1e14_per_cm2": {"Be": 5.44, "Li": 1.81}, "method": "Learned potentials made this structure. NEP89 quenched the two films, and PET-MAD relaxed them, and then, with every mass set to 25 u, melted the middle of the stack at 5000 K, held it at 3200 K for 4.5 ps, cooled it to 1400 K in 9 ps and then to 100 K, and relaxed it. r²SCAN at 500 eV (PAW, Γ point, dipole correction) then relaxed it for up to 12 steps, towards 0.12 eV/Å. Atoms tagged 0 stayed where the potentials put them, and those tagged 2 moved as one body. The undoped stacks' and crystalline oxides' values were calculated beforehand in the DFT code, with the same PAW files. A threshold shift is the vacuum step of a blank, which is the same stack with a layer of HfO₂, less this stack's.", "check_against_measurements": "This method missed its check: for six elements, differences between mean shifts were 0.32 V off, where 0.25 was allowed and predicting no change gives 0.44. That supports a large change's direction, and not its size. The other quantities are unchecked. No measured shift was compared for Be. No measured shift was compared for Li.", "limits": "There is no silicon channel, gate metal or fixed charge, and the layer was put at the interface by hand. The potentials have no explicit long-range electrostatics. PET-MAD's energies favour large dipoles more than r²SCAN's do, so it probably exaggerates differences between layers. The slab's free faces can set its gap. The melt's height is fixed by an assumed volume for each oxide, which the added thickness mostly repeats.", "note": "This is one small glass. Its step scatters from glass to glass by 0.6 to 1.2 V, depending on the layer, so only the mean of many is a prediction. A state's shares are as the DFT code divides it among the atoms, and another division would give other shares.", "zero_of_the_shifts": "The blank only adds HfO₂ to HfO₂, which should shift nothing, yet its vacuum step lies 0.26 ± 0.05 V from that of the stack with no layer, for an unknown cause. So the zero of these shifts is unsure by about that much, and those from the blank were mostly more negative than the measured ones. This layer's mean shift is negative from the blank and positive from the stack with no layer, so the calculation doesn't show which way it moves a threshold.", "threshold_shift_of_all_cells_V": {"mean": -0.21, "standard_error": 0.079, "cells": 128, "mean_from_the_stack_with_no_layer": 0.055}, "r2SCAN": {"vacuum_step_hafnia_less_silica_eV": -1.623, "slab_gap_eV": 4.024, "highest_filled_state_shares": {"Si": 0.01, "O": 0.94, "Hf": 0.05, "Be": 0.0, "Li": 0.0}, "lowest_empty_state_shares": {"Si": 0.0, "O": 0.4, "Hf": 0.6, "Be": 0.0, "Li": 0.0}, "threshold_shift_V": 1.002, "largest_force_left_eV_per_angstrom": 0.119, "dopants": {"Be": {"effective_coordination_number": 3.34, "oxygen_bond_angstrom": 1.594, "share_of_its_oxygens_on_Si": 0.6, "share_of_its_oxygens_on_Hf": 0.7}, "Li": {"effective_coordination_number": 3.6, "oxygen_bond_angstrom": 2.022, "share_of_its_oxygens_on_Si": 0.88, "share_of_its_oxygens_on_Hf": 0.5}}, "Si_O_Si_bridges": 39, "oxygens_on_one_Si": 19, "O_O_bonds": 0}, "structure_from_the_learned_potentials": {"cell_angstrom": [10.5, 10.5, 28.0], "elements": "Si O O Si Si O O O O Si O O O Si O Si O Si O O O O Si O Si Si Si Si O O Si O O O Si Si Si Si O O O O Si O O O Si O O O O O O O O Si O O O O O O O O O Si O Si O Si O Si O O O Hf O O Hf O Hf Hf Hf O O Hf Hf O Hf O O O Hf O Hf O O O O O Hf Hf O O Hf O Hf O O O O O O Hf Hf O O Hf O O O O O Hf O Hf O O O Hf O Hf O O O Hf Hf O O Hf O O O O O O Be Be O O Be Be O O O Be Li Be Li", "tags": "011110101110101011011100011100110011010010000101001111111101111000100001212211212121211222211211112122212211112111122122121122222212211212112121111111111111111", "positions_angstrom": [[6.169, 8.598, 8.674], [1.507, 9.449, 16.687], [9.863, 3.14, 9.987], [8.348, 0.78, 11.573], [8.052, 6.29, 11.972], [3.147, 6.063, 6.915], [3.989, 9.226, 17.568], [7.966, 6.501, 6.171], [5.234, 8.053, 9.892], [1.19, 9.734, 15.121], [8.152, 2.407, 11.798], [3.481, 0.656, 8.334], [9.272, 6.543, 13.013], [1.668, 5.991, 7.605], [10.472, 8.414, 9.934], [1.436, 3.488, 6.306], [4.325, 6.499, 11.909], [2.549, 10.15, 17.777], [7.749, 8.847, 8.865], [0.259, 3.584, 17.043], [4.946, 1.124, 10.375], [0.857, 8.274, 14.468], [9.06, 3.06, 6.651], [9.16, 4.525, 7.296], [2.323, 1.757, 8.522], [9.172, 3.607, 11.39], [5.293, 2.341, 13.485], [1.305, 7.484, 10.347], [2.502, 4.258, 5.292], [5.231, 5.897, 5.515], [8.935, 7.938, 9.561], [8.149, 7.47, 10.896], [0.892, 1.212, 9.044], [1.892, 6.64, 9.084], [4.21, 7.958, 11.171], [9.068, 0.742, 14.452], [6.396, 6.218, 6.658], [7.216, 9.066, 15.543], [6.425, 4.864, 7.596], [9.197, 1.808, 7.685], [2.455, 10.477, 14.34], [5.918, 7.503, 7.514], [6.14, 3.351, 7.019], [2.119, 2.193, 6.97], [5.834, 2.175, 8.088], [2.986, 2.712, 9.767], [3.899, 4.96, 5.942], [4.767, 9.02, 12.26], [10.445, 3.09, 5.711], [4.702, 3.563, 6.27], [1.206, 2.185, 14.026], [5.27, 0.765, 13.276], [2.643, 8.332, 10.801], [9.034, 2.334, 14.851], [6.697, 6.098, 12.776], [3.857, 2.142, 11.045], [4.832, 3.114, 12.01], [9.109, 0.654, 10.13], [7.493, 2.953, 6.136], [2.843, 1.445, 12.107], [9.272, 0.41, 12.88], [0.887, 6.425, 11.434], [7.691, 0.05, 15.028], [9.209, 6.753, 8.502], [0.376, 6.528, 6.684], [5.028, 0.92, 8.753], [7.075, 10.364, 11.553], [9.854, 1.72, 9.167], [5.696, 10.062, 8.253], [9.309, 6.097, 7.054], [1.32, 4.409, 7.665], [2.594, 1.507, 13.713], [7.353, 10.188, 20.89], [3.764, 6.096, 17.17], [2.1, 2.452, 22.655], [5.604, 3.824, 21.18], [6.483, 2.973, 14.287], [1.753, 0.859, 18.713], [3.855, 6.407, 22.283], [2.072, 8.915, 19.016], [2.103, 3.822, 21.182], [5.56, 5.008, 17.266], [9.103, 9.074, 21.183], [5.712, 0.95, 18.348], [5.606, 5.262, 22.706], [7.352, 2.148, 18.556], [9.026, 4.891, 17.401], [7.352, 7.662, 20.698], [0.355, 6.409, 22.283], [0.35, 7.661, 20.698], [9.103, 7.704, 22.656], [5.69, 8.824, 19.188], [0.267, 7.596, 18.61], [5.605, 0.012, 22.706], [0.357, 3.827, 14.658], [3.982, 3.578, 16.977], [7.34, 6.065, 17.062], [9.202, 4.951, 15.309], [2.1, 7.702, 22.658], [8.562, 8.168, 15.552], [2.102, 9.073, 21.184], [7.355, 6.409, 22.282], [3.848, 7.661, 20.699], [7.405, 3.399, 16.852], [0.353, 1.16, 22.28], [0.353, 10.187, 20.892], [0.223, 2.163, 18.603], [5.611, 6.378, 18.792], [3.347, 0.945, 17.033], [0.955, 5.831, 13.974], [0.349, 2.41, 20.696], [3.324, 7.504, 14.286], [10.356, 0.106, 15.187], [9.835, 6.857, 14.931], [7.369, 7.607, 18.57], [9.103, 0.012, 22.706], [3.847, 2.41, 20.697], [5.074, 6.72, 13.9], [0.355, 4.938, 20.893], [2.104, 0.011, 22.707], [2.165, 3.521, 18.949], [5.601, 2.454, 22.652], [1.952, 6.384, 18.844], [3.842, 7.492, 18.643], [2.106, 5.261, 22.708], [3.854, 1.16, 22.281], [9.1, 2.454, 22.652], [3.854, 4.937, 20.893], [5.601, 7.703, 22.654], [9.104, 3.824, 21.18], [9.037, 3.607, 19.049], [7.354, 1.16, 22.279], [3.853, 10.186, 20.893], [9.063, 1.174, 18.254], [3.814, 2.524, 14.34], [5.603, 9.074, 21.182], [3.913, 2.192, 18.442], [7.349, 2.413, 20.696], [5.65, 3.568, 18.928], [2.092, 4.897, 17.423], [9.104, 5.262, 22.706], [9.125, 8.791, 19.013], [7.354, 4.939, 20.89], [2.182, 4.322, 15.459], [6.028, 8.346, 14.711], [8.263, 4.917, 11.116], [1.921, 7.114, 14.097], [5.728, 10.239, 12.201], [9.147, 6.319, 18.824], [6.765, 9.122, 17.115], [5.519, 9.835, 17.962], [0.197, 5.718, 12.534], [4.928, 5.087, 15.117], [0.266, 6.369, 16.842], [10.24, 4.085, 12.562], [7.645, 3.0, 15.265], [4.155, 9.402, 14.037], [3.721, 3.918, 15.349], [5.519, 5.022, 11.548]]}, "structure_after_r2SCAN": {"cell_angstrom": [10.5, 10.5, 28.0], "elements": "Si O O Si Si O O O O Si O O O Si O Si O Si O O O O Si O Si Si Si Si O O Si O O O Si Si Si Si O O O O Si O O O Si O O O O O O O O Si O O O O O O O O O Si O Si O Si O Si O O O Hf O O Hf O Hf Hf Hf O O Hf Hf O Hf O O O Hf O Hf O O O O O Hf Hf O O Hf O Hf O O O O O O Hf Hf O O Hf O O O O O Hf O Hf O O O Hf O Hf O O O Hf Hf O O Hf O O O O O O Be Be O O Be Be O O O Be Li Be Li", "tags": "011110101110101011011100011100110011010010000101001111111101111000100001212211212121211222211211112122212211112111122122121122222212211212112121111111111111111", "positions_angstrom": [[6.169, 8.598, 8.674], [1.379, 9.49, 16.578], [9.834, 3.157, 9.953], [8.299, 0.815, 11.537], [7.944, 6.308, 11.892], [3.147, 6.063, 6.915], [3.839, 9.366, 17.451], [7.966, 6.501, 6.171], [5.222, 8.054, 9.877], [1.05, 9.821, 15.022], [8.09, 2.441, 11.735], [3.481, 0.656, 8.334], [9.152, 6.558, 12.943], [1.668, 5.991, 7.605], [10.466, 8.47, 9.861], [1.436, 3.488, 6.306], [4.183, 6.55, 11.842], [2.386, 10.265, 17.653], [7.749, 8.847, 8.865], [0.099, 3.688, 16.927], [4.911, 1.144, 10.372], [0.708, 8.388, 14.327], [9.06, 3.06, 6.651], [9.16, 4.525, 7.296], [2.323, 1.757, 8.522], [9.097, 3.647, 11.32], [5.178, 2.398, 13.43], [1.289, 7.552, 10.296], [2.502, 4.258, 5.292], [5.231, 5.897, 5.515], [8.938, 7.956, 9.532], [8.134, 7.501, 10.854], [0.892, 1.212, 9.044], [1.892, 6.64, 9.084], [4.15, 8.012, 11.108], [8.967, 0.836, 14.394], [6.396, 6.218, 6.658], [7.098, 9.164, 15.446], [6.425, 4.864, 7.596], [9.197, 1.808, 7.685], [2.322, 10.567, 14.262], [5.918, 7.503, 7.514], [6.14, 3.351, 7.019], [2.119, 2.193, 6.97], [5.834, 2.175, 8.088], [2.976, 2.752, 9.715], [3.899, 4.96, 5.942], [4.719, 9.048, 12.215], [10.445, 3.09, 5.711], [4.702, 3.563, 6.27], [1.076, 2.277, 13.925], [5.163, 0.822, 13.223], [2.613, 8.434, 10.704], [8.91, 2.428, 14.775], [6.562, 6.171, 12.663], [3.807, 2.17, 11.003], [4.747, 3.171, 11.956], [9.09, 0.66, 10.118], [7.493, 2.953, 6.136], [2.751, 1.499, 12.038], [9.233, 0.468, 12.841], [0.854, 6.565, 11.445], [7.578, 0.139, 14.921], [9.209, 6.753, 8.502], [0.376, 6.528, 6.684], [5.028, 0.92, 8.753], [7.023, 10.402, 11.542], [9.854, 1.72, 9.167], [5.696, 10.062, 8.253], [9.309, 6.097, 7.054], [1.32, 4.409, 7.665], [2.465, 1.596, 13.635], [7.188, 10.318, 20.759], [3.6, 6.207, 17.069], [1.934, 2.582, 22.525], [5.438, 3.953, 21.049], [6.363, 3.057, 14.212], [1.559, 0.968, 18.573], [3.69, 6.537, 22.152], [1.927, 9.051, 18.904], [1.938, 3.952, 21.052], [5.403, 5.125, 17.162], [8.937, 9.204, 21.052], [5.546, 1.074, 18.22], [5.44, 5.392, 22.576], [7.185, 2.268, 18.439], [8.861, 5.01, 17.285], [7.186, 7.792, 20.568], [0.19, 6.539, 22.152], [0.185, 7.791, 20.568], [8.937, 7.833, 22.525], [5.527, 8.957, 19.066], [0.109, 7.736, 18.469], [5.439, 0.142, 22.575], [0.227, 3.911, 14.576], [3.853, 3.683, 16.86], [7.179, 6.182, 16.954], [9.054, 5.047, 15.208], [1.935, 7.832, 22.527], [8.44, 8.257, 15.495], [1.937, 9.203, 21.053], [7.189, 6.538, 22.151], [3.682, 7.791, 20.569], [7.257, 3.513, 16.744], [0.188, 1.289, 22.15], [0.188, 10.316, 20.762], [0.047, 2.28, 18.477], [5.449, 6.513, 18.667], [3.162, 1.074, 16.909], [0.832, 5.924, 13.916], [0.184, 2.54, 20.566], [3.189, 7.604, 14.182], [10.241, 0.224, 15.173], [9.706, 6.955, 14.823], [7.214, 7.735, 18.439], [8.938, 0.142, 22.575], [3.681, 2.54, 20.566], [4.945, 6.823, 13.801], [0.189, 5.068, 20.762], [1.938, 0.141, 22.576], [2.003, 3.649, 18.826], [5.435, 2.583, 22.521], [1.788, 6.525, 18.73], [3.685, 7.622, 18.513], [1.94, 5.39, 22.577], [3.688, 1.289, 22.15], [8.935, 2.583, 22.521], [3.688, 5.067, 20.762], [5.435, 7.833, 22.523], [8.938, 3.954, 21.05], [8.871, 3.729, 18.93], [7.188, 1.29, 22.148], [3.687, 10.316, 20.762], [8.886, 1.298, 18.134], [3.69, 2.601, 14.259], [5.437, 9.204, 21.051], [3.749, 2.312, 18.315], [7.183, 2.543, 20.565], [5.494, 3.698, 18.819], [1.92, 5.036, 17.31], [8.939, 5.392, 22.575], [8.966, 8.922, 18.887], [7.189, 5.069, 20.76], [2.052, 4.398, 15.368], [5.918, 8.435, 14.619], [8.158, 4.935, 11.037], [1.777, 7.227, 13.954], [5.667, 10.286, 12.176], [8.998, 6.454, 18.692], [6.616, 9.251, 17.003], [5.369, 9.962, 17.84], [0.1, 5.794, 12.47], [4.783, 5.191, 15.012], [0.128, 6.462, 16.733], [10.152, 4.167, 12.479], [7.526, 3.112, 15.173], [4.019, 9.5, 13.956], [3.589, 4.016, 15.253], [5.347, 5.075, 11.479]]}, "run_times": ["melt and quench of 2 cells with the learned potential PET-MAD, 64 runs (159 atoms): 2,230 to 5,603 s each on 4 vCPUs (AMD EPYC, Intel Xeon).", "r²SCAN relaxation, 128 runs (159 atoms): 107 to 1,411 s each on 16 vCPUs (AMD EPYC, Intel Xeon).", "HSE06 single point, 4 runs (159 atoms): 487 to 757 s each on 16 vCPUs (AMD EPYC, Intel Xeon)."]}